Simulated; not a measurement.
{"formula": "BiMnVO5", "space_group": "P-1", "property": "relaxed structure and formation energy", "method": {"name": "r²SCAN+U (U = 1.7 eV on Mn and 1 eV on V)", "program": "dft", "known_error": "On oxides and halides with a U in our tests, it missed measured formation enthalpies by 0.03 eV per atom and volumes by 1% on average. Its competing phases and elements may have used any of our builds. Put on one zero, their energies agreed within 0.13 meV per atom in nine of ten, but about one magnetic run in fifty ended in another state."}, "notes": ["A learned potential took the relaxation's first steps, and DFT finished it. No distortion of lower symmetry was looked for, except any that an order of spins or orbitals brings, so the crystal may be unstable against one.", "The values with spin–orbit coupling rest on a further run, with no atom moved and the spins started along c. All the others leave it out. In our tests on four compounds of Pb, formation energies lay 0.12 eV per atom below measured enthalpies on average without the coupling, and 0.03 below with it.", "The hull is built from a list of measured and predicted phases of these elements, in the same method. Most of those were relaxed by a learned potential and then loosely by DFT, which in a few left the potential's cell as it was.", "The energies of the metals with a U, and of O₂, F₂ and Cl₂, each have a shift that is fitted to measured formation enthalpies.", "A label such as Mn1 counts that element's sites, in the structure's order.", "The formation energy is relative to rhombohedral Bi, Mn's fitted energy, V's fitted energy and O₂'s fitted energy.", "Its gap is called direct or indirect in the zone of the magnetic cell, which is twice as large as the crystal's primitive cell and folds its bands.", "In our tests on oxides, the gap in r²SCAN with a U missed measured ones by 0.5 eV on average, and was about as often too wide as too narrow.", "r²SCAN+U can choose the wrong magnetic order, or give one to a crystal that really has none."], "values": {"formation_energy_eV_per_atom": -2.041, "energy_above_hull_meV_per_atom": 34, "band_gap_eV": 1.42, "gap_is_direct": false, "least_direct_gap_eV": 1.43, "density_g_per_cm3": 5.97, "volume_Å3_per_atom": 13.74, "magnetic_order": "antiferromagnetic", "kind_of_order_is_decided_in_this_method": true, "net_moment_μB_per_formula_unit": 0.0, "formation_energy_with_spin_orbit_eV_per_atom": -1.987, "band_gap_with_spin_orbit_eV": 1.33, "dimensions_of_bonding": 3, "is_polar": false, "nearest_neighbours_Å": {"V–O": 1.67, "Mn–O": 2.0, "Bi–O": 2.05}, "neighbours": {"Bi": "6 O (3 at 2.05 to 2.29 and 3 at 2.60 to 2.96 Å) [2 more O at 3.12 to 3.16 Å]", "Mn1 and Mn2": "6 O at 2.00 to 2.41 Å [MnO₆ octahedron, uneven bonds, angles 78 to 102°]", "V": "4 O at 1.67 to 1.81 Å [VO₄ tetrahedron]", "O1": "1 V at 1.76 Å, 2 Bi at 2.29 and 2.96 Å and 1 Mn at 2.32 Å", "O2": "2 Mn at 2.00 and 2.01 Å and 1 Bi at 2.05 Å", "O3": "1 V at 1.67 Å, 1 Mn at 2.15 Å (V–O–Mn 135°) and 1 Bi at 2.76 Å", "O4": "1 V at 1.81 Å, 2 Bi at 2.26 and 2.60 Å and 1 Mn at 2.41 Å", "O5": "1 V at 1.68 Å and 1 Mn at 2.22 Å (V–O–Mn 139°)"}, "shortest_distances_of_other_pairs_Å": {"Bi–Mn": 3.31, "Mn–V": 3.53, "Bi–V": 3.59, "Mn–Mn": 3.62, "Bi–Bi": 3.92, "V–V": 3.93}, "lowest_mixture_of_other_formulas": [{"formula": "Bi6V3O16", "space_group": "Pnma", "share_of_atoms": 0.521, "formation_energy_eV_per_atom": -1.861, "structure_is_from": "the Materials Project"}, {"formula": "Mn3V2O8", "space_group": "Cmce", "share_of_atoms": 0.406, "formation_energy_eV_per_atom": -2.3, "structure_is_from": "the Materials Project"}, {"formula": "Mn3O4", "space_group": "I4_1/amd", "share_of_atoms": 0.073, "formation_energy_eV_per_atom": -2.061}], "energy_above_that_mixture_meV_per_atom": 13}, "measured": ["Measured: band gap 1.8 eV (powder, diffuse reflectance)."], "structure": {"cell": {"a": 5.806, "b": 6.078, "c": 7.246, "alpha": 107.65, "beta": 100.42, "gamma": 108.58}, "sites": [["Bi", "2i", 0.3047, 0.7054, 0.2455], ["Mn", "1a", 0, 0, 0], ["Mn", "1b", 0, 0, 0.5], ["V", "2i", 0.3159, 0.6629, 0.73], ["O", "2i", 0.056, 0.6416, 0.8271], ["O", "2i", 0.072, 0.8959, 0.2351], ["O", "2i", 0.2798, 0.3748, 0.5847], ["O", "2i", 0.3275, 0.8502, 0.5774], ["O", "2i", 0.4162, 0.2194, 0.0751]], "relaxed_in": "r²SCAN+U (U = 1.7 eV on Mn and 1 eV on V)", "before_relaxation": {"source": "a calculated one from the Alexandria database", "space_group": "C2/c", "cell": {"a": 7.089, "b": 9.901, "c": 7.289, "beta": 115.36}, "sites": [["Bi", "4e", 0, 0.2933, 0.25], ["Mn", "4a", 0, 0, 0], ["V", "4e", 0, 0.6728, 0.25], ["O", "4e", 0, 0.0858, 0.25], ["O", "8f", 0.1161, 0.2267, 0.6156], ["O", "8f", 0.1829, 0.429, 0.9234]]}}, "notes_on_the_results": {"notes": ["The crystal's relaxation began in space group C2/c with 16 atoms in the primitive cell, and didn't keep that symmetry.", "Through its 6 O, Bi shares edges with 2 Bi and 3 Mn, and corners with 1 Mn and 5 V. Through its 6 O, Mn1 shares edges with 2 Bi, and corners with 2 Bi, 2 Mn (Mn–O–Mn 129°) and 4 V. Through its 6 O, Mn2 shares edges with 4 Bi, and corners with 2 Mn (Mn–O–Mn 129°) and 4 V. Through its 4 O, V shares corners with 5 Bi and 4 Mn.", "The crystal lies 34 meV per atom above another structure of this formula, one from the Materials Project in space group P-1 too but with its atoms arranged differently. That structure has a formation energy of −2.075 eV per atom and 14.1 Å³ per atom, and is listed with 16 atoms in its primitive cell. On its own mesh of k-points, that structure's gap is 2.0 eV in r²SCAN+U (a full calculation may find another magnetic order, and a gap that differs by about 1 eV).", "Occupations of the d shells' natural orbitals, out of 1 for each spin, with U = 1.7 eV on Mn and 1 eV on V: Mn1, majority 1.00, 0.99 × 2, 0.97, 0.94 and minority 0.12, 0.07, 0.04, 0.03, 0.02; Mn2, majority 1.00 × 2, 0.99, 0.98, 0.92 and minority 0.13, 0.06, 0.05, 0.03, 0.02; V, majority 0.39, 0.36, 0.34, 0.33, 0.29 and minority 0.35, 0.34, 0.32, 0.28, 0.26."]}, "run_times": {"relaxation_and_ground_state": ["The learned potential PET-OMat, first guess at the structure, which DFT may not use (16 atoms): 8 s on 4 vCPUs (Intel Xeon).", "r²SCAN+U single point (16 atoms, 45 k-points, spin-polarised): 19 s on 4 vCPUs (AMD EPYC).", "r²SCAN+U single point, 22 runs (spin-polarised): from 9 s (16 atoms, 84 k-points, light settings) to 35 s (32 atoms, 96 k-points) on 16 vCPUs (AMD EPYC), summing to 6.3 min.", "r²SCAN+U relaxation, 3 runs (spin-polarised): from 23 s (16 atoms, 84 k-points, 7 steps) to 51 s (32 atoms, 24 k-points, 11 steps) on 16 vCPUs (AMD EPYC), summing to 1.8 min.", "r²SCAN+U single point with band energies, 4 runs (32 atoms, spin-polarised): from 16 s (18 k-points, bands at 14 k-points) to 1.9 min (96 k-points, bands at 114 k-points) on 16 vCPUs (AMD EPYC), summing to 4.0 min.", "r²SCAN+U+SOC single point with band energies (32 atoms, 18 k-points, bands at 14 k-points): 49 s on 16 vCPUs (AMD EPYC).", "Together these used 3.5 vCPU-hours."]}}